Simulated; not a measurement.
{"series": "Responses to fields and strains: AlN with 3n Ca on cation sites and n anion vacancies, in a cell of 48 formula units, stress-free", "what_changes": "the number n", "about": "These values are gathered from the members' own records, and the series may have further members that aren't given here. A pair of members is compared in the methods that have both. The methods disagree on it if two put it in opposite orders, each by more than any stated margin, and it's otherwise too close to tell if one is within that margin. Signs are counted likewise. A percentage is null where the mean size is within the margin. Agreement between methods doesn't show that they're right.", "quantities": [{"quantity": "the wurtzite phase's static permittivity along c", "methods_and_checks": ["DFT, for one domain at 0 K, from structures that the learned potential PET-MAD proposed. Each functional has its own relaxations. Against measurements, the static permittivity of stress-free cells in r²SCAN+rVV10 had errors of −35 to +15% (9 values) in AlN and its alloys."], "members": [{"member": "n = 0 (Al48N48)", "r²SCAN+rVV10": 9.15, "r²SCAN": 9.17, "PBEsol": 9.79, "LDA": 9.53, "HSE06": 9.15}, {"member": "n = 1 (Al45Ca3N47)", "r²SCAN+rVV10": 11.14, "r²SCAN": 10.84, "PBEsol": 11.95, "LDA": 11.44, "HSE06": 10.73}, {"member": "n = 2 (Al42Ca6N46)", "r²SCAN+rVV10": 11.29, "r²SCAN": 11.38, "PBEsol": 12.15, "LDA": 11.84, "HSE06": 11.02}, {"member": "n = 3 (Al39Ca9N45)", "r²SCAN+rVV10": 14.13, "r²SCAN": 14.23, "PBEsol": 15.11, "LDA": 15.04, "HSE06": 13.83}], "agreement": {"margin": 0.05, "all methods": {"on_each_member's_sign": {"agree": 4, "disagree": 0}, "on_each_pair's_order": {"agree": 6, "disagree": 0}}, "r²SCAN against r²SCAN+rVV10": {"on_each_member's_sign": {"agree": 4, "disagree": 0}, "on_each_pair's_order": {"agree": 6, "disagree": 0}, "mean_difference": -0.0225, "mean_absolute_difference_as_percent_of_the_mean_size": 1.1, "mean_absolute_difference_in_changes_between_members_as_percent_of_their_mean_size": 8.4}, "PBEsol against r²SCAN+rVV10": {"on_each_member's_sign": {"agree": 4, "disagree": 0}, "on_each_pair's_order": {"agree": 6, "disagree": 0}, "mean_difference": 0.822, "mean_absolute_difference_as_percent_of_the_mean_size": 7.2, "mean_absolute_difference_in_changes_between_members_as_percent_of_their_mean_size": 7.1}, "LDA against r²SCAN+rVV10": {"on_each_member's_sign": {"agree": 4, "disagree": 0}, "on_each_pair's_order": {"agree": 6, "disagree": 0}, "mean_difference": 0.535, "mean_absolute_difference_as_percent_of_the_mean_size": 4.7, "mean_absolute_difference_in_changes_between_members_as_percent_of_their_mean_size": 13.3}, "HSE06 against r²SCAN+rVV10": {"on_each_member's_sign": {"agree": 4, "disagree": 0}, "on_each_pair's_order": {"agree": 6, "disagree": 0}, "mean_difference": -0.245, "mean_absolute_difference_as_percent_of_the_mean_size": 2.1, "mean_absolute_difference_in_changes_between_members_as_percent_of_their_mean_size": 8.3}}}, {"quantity": "the wurtzite phase's e33, in C/m²", "methods_and_checks": ["DFT, for one domain at 0 K, from structures that the learned potential PET-MAD proposed. Each functional has its own relaxations. Against measurements, the constants e of stress-free cells in r²SCAN+rVV10 had errors of −13 to +24% (14 values) in AlN and its alloys."], "members": [{"member": "n = 0 (Al48N48)", "r²SCAN+rVV10": 1.51, "r²SCAN": 1.46, "PBEsol": 1.59, "LDA": 1.64, "HSE06": 1.53}, {"member": "n = 1 (Al45Ca3N47)", "r²SCAN+rVV10": 2.35, "r²SCAN": 2.18, "PBEsol": 2.4, "LDA": 2.31, "HSE06": 2.25}, {"member": "n = 2 (Al42Ca6N46)", "r²SCAN+rVV10": 1.69, "r²SCAN": 1.66, "PBEsol": 1.78, "LDA": 1.84, "HSE06": 1.68}, {"member": "n = 3 (Al39Ca9N45)", "r²SCAN+rVV10": 1.27, "r²SCAN": 1.21, "PBEsol": 1.32, "LDA": 1.23, "HSE06": 1.23}], "agreement": {"margin": 0.015, "all methods": {"on_each_member's_sign": {"agree": 4, "disagree": 0}, "on_each_pair's_order": {"agree": 6, "disagree": 0}}, "r²SCAN against r²SCAN+rVV10": {"on_each_member's_sign": {"agree": 4, "disagree": 0}, "on_each_pair's_order": {"agree": 6, "disagree": 0}, "mean_difference": -0.0775, "mean_absolute_difference_as_percent_of_the_mean_size": 4.5, "mean_absolute_difference_in_changes_between_members_as_percent_of_their_mean_size": 12.6}, "PBEsol against r²SCAN+rVV10": {"on_each_member's_sign": {"agree": 4, "disagree": 0}, "on_each_pair's_order": {"agree": 6, "disagree": 0}, "mean_difference": 0.0675, "mean_absolute_difference_as_percent_of_the_mean_size": 4.0, "mean_absolute_difference_in_changes_between_members_as_percent_of_their_mean_size": 4.4}, "LDA against r²SCAN+rVV10": {"on_each_member's_sign": {"agree": 4, "disagree": 0}, "on_each_pair's_order": {"agree": 6, "disagree": 0}, "mean_difference": 0.05, "mean_absolute_difference_as_percent_of_the_mean_size": 5.3, "mean_absolute_difference_in_changes_between_members_as_percent_of_their_mean_size": 21.6}, "HSE06 against r²SCAN+rVV10": {"on_each_member's_sign": {"agree": 4, "disagree": 0}, "on_each_pair's_order": {"agree": 6, "disagree": 0}, "mean_difference": -0.0325, "mean_absolute_difference_as_percent_of_the_mean_size": 2.5, "mean_absolute_difference_in_changes_between_members_as_percent_of_their_mean_size": 11.4}}}, {"quantity": "the wurtzite phase's d33 with its plane clamped, in pm/V", "methods_and_checks": ["DFT, for one domain at 0 K, from structures that the learned potential PET-MAD proposed. Each functional has its own relaxations. Against measurements, the constants d of stress-free cells in r²SCAN+rVV10 had errors of −22 to +28% (9 values) in AlN and its alloys."], "members": [{"member": "n = 0 (Al48N48)", "r²SCAN+rVV10": 3.92, "r²SCAN": 3.81, "PBEsol": 4.48, "LDA": 4.43, "HSE06": 4.02}, {"member": "n = 1 (Al45Ca3N47)", "r²SCAN+rVV10": 8.33, "r²SCAN": 7.61, "PBEsol": 9.19, "LDA": 8.11, "HSE06": 8.0}, {"member": "n = 2 (Al42Ca6N46)", "r²SCAN+rVV10": 6.02, "r²SCAN": 5.94, "PBEsol": 6.94, "LDA": 6.9, "HSE06": 6.02}, {"member": "n = 3 (Al39Ca9N45)", "r²SCAN+rVV10": 5.73, "r²SCAN": 5.39, "PBEsol": 6.69, "LDA": 6.14, "HSE06": 5.58}], "agreement": {"margin": 0.05, "all methods": {"on_each_member's_sign": {"agree": 4, "disagree": 0}, "on_each_pair's_order": {"agree": 6, "disagree": 0}}, "r²SCAN against r²SCAN+rVV10": {"on_each_member's_sign": {"agree": 4, "disagree": 0}, "on_each_pair's_order": {"agree": 6, "disagree": 0}, "mean_difference": -0.312, "mean_absolute_difference_as_percent_of_the_mean_size": 5.2, "mean_absolute_difference_in_changes_between_members_as_percent_of_their_mean_size": 15.9}, "PBEsol against r²SCAN+rVV10": {"on_each_member's_sign": {"agree": 4, "disagree": 0}, "on_each_pair's_order": {"agree": 6, "disagree": 0}, "mean_difference": 0.825, "mean_absolute_difference_as_percent_of_the_mean_size": 13.8, "mean_absolute_difference_in_changes_between_members_as_percent_of_their_mean_size": 9.3}, "LDA against r²SCAN+rVV10": {"on_each_member's_sign": {"agree": 4, "disagree": 0}, "on_each_pair's_order": {"agree": 6, "disagree": 0}, "mean_difference": 0.395, "mean_absolute_difference_as_percent_of_the_mean_size": 8.4, "mean_absolute_difference_in_changes_between_members_as_percent_of_their_mean_size": 25.1}, "HSE06 against r²SCAN+rVV10": {"on_each_member's_sign": {"agree": 4, "disagree": 0}, "on_each_pair's_order": {"agree": 6, "disagree": 0}, "mean_difference": -0.095, "mean_absolute_difference_as_percent_of_the_mean_size": 2.4, "mean_absolute_difference_in_changes_between_members_as_percent_of_their_mean_size": 10.7}}}, {"quantity": "the wurtzite phase's thickness coupling kt², in %", "methods_and_checks": ["DFT, for one domain at 0 K, from structures that the learned potential PET-MAD proposed. Each functional has its own relaxations. Against measurements, the coupling of stress-free cells in r²SCAN+rVV10 had errors of −4 to +94% (7 values) in AlN and its alloys."], "members": [{"member": "n = 0 (Al48N48)", "r²SCAN+rVV10": 6.8, "r²SCAN": 6.4, "PBEsol": 7.6, "LDA": 7.9, "HSE06": 7.1}, {"member": "n = 1 (Al45Ca3N47)", "r²SCAN+rVV10": 16.6, "r²SCAN": 14.7, "PBEsol": 17.2, "LDA": 15.6, "HSE06": 16.0}, {"member": "n = 2 (Al42Ca6N46)", "r²SCAN+rVV10": 9.3, "r²SCAN": 8.9, "PBEsol": 10.3, "LDA": 10.8, "HSE06": 9.4}, {"member": "n = 3 (Al39Ca9N45)", "r²SCAN+rVV10": 5.5, "r²SCAN": 4.9, "PBEsol": 6.2, "LDA": 5.4, "HSE06": 5.3}], "agreement": {"margin": 0.15, "all methods": {"on_each_member's_sign": {"agree": 4, "disagree": 0}, "on_each_pair's_order": {"agree": 6, "disagree": 0}}, "r²SCAN against r²SCAN+rVV10": {"on_each_member's_sign": {"agree": 4, "disagree": 0}, "on_each_pair's_order": {"agree": 6, "disagree": 0}, "mean_difference": -0.825, "mean_absolute_difference_as_percent_of_the_mean_size": 8.6, "mean_absolute_difference_in_changes_between_members_as_percent_of_their_mean_size": 13.1}, "PBEsol against r²SCAN+rVV10": {"on_each_member's_sign": {"agree": 4, "disagree": 0}, "on_each_pair's_order": {"agree": 6, "disagree": 0}, "mean_difference": 0.775, "mean_absolute_difference_as_percent_of_the_mean_size": 8.1, "mean_absolute_difference_in_changes_between_members_as_percent_of_their_mean_size": 3.6}, "LDA against r²SCAN+rVV10": {"on_each_member's_sign": {"agree": 4, "disagree": 0}, "on_each_pair's_order": {"agree": 6, "disagree": 0}, "mean_difference": 0.375, "mean_absolute_difference_as_percent_of_the_mean_size": 9.7, "mean_absolute_difference_in_changes_between_members_as_percent_of_their_mean_size": 24.3}, "HSE06 against r²SCAN+rVV10": {"on_each_member's_sign": {"agree": 4, "disagree": 0}, "on_each_pair's_order": {"agree": 6, "disagree": 0}, "mean_difference": -0.1, "mean_absolute_difference_as_percent_of_the_mean_size": 3.1, "mean_absolute_difference_in_changes_between_members_as_percent_of_their_mean_size": 8.4}}}, {"quantity": "the wurtzite phase's C33, in GPa", "methods_and_checks": ["DFT, for one domain at 0 K, from structures that the learned potential PET-MAD proposed. Each functional has its own relaxations. Against measurements, the stiffness of stress-free cells in r²SCAN+rVV10 had errors of −16 to +14% (19 values) in AlN and its alloys."], "members": [{"member": "n = 0 (Al48N48)", "r²SCAN+rVV10": 384.0, "r²SCAN": 384.0, "PBEsol": 354.0, "LDA": 371.0, "HSE06": 381.0}, {"member": "n = 1 (Al45Ca3N47)", "r²SCAN+rVV10": 283.0, "r²SCAN": 287.0, "PBEsol": 261.0, "LDA": 285.0, "HSE06": 282.0}, {"member": "n = 2 (Al42Ca6N46)", "r²SCAN+rVV10": 281.0, "r²SCAN": 280.0, "PBEsol": 256.0, "LDA": 267.0, "HSE06": 279.0}, {"member": "n = 3 (Al39Ca9N45)", "r²SCAN+rVV10": 222.0, "r²SCAN": 225.0, "PBEsol": 198.0, "LDA": 200.0, "HSE06": 220.0}], "agreement": {"margin": 1.5, "all methods": {"on_each_member's_sign": {"agree": 4, "disagree": 0}, "on_each_pair's_order": {"agree": 6, "disagree": 0}}, "r²SCAN against r²SCAN+rVV10": {"on_each_member's_sign": {"agree": 4, "disagree": 0}, "on_each_pair's_order": {"agree": 6, "disagree": 0}, "mean_difference": 1.5, "mean_absolute_difference_as_percent_of_the_mean_size": 0.7, "mean_absolute_difference_in_changes_between_members_as_percent_of_their_mean_size": 3.7}, "PBEsol against r²SCAN+rVV10": {"on_each_member's_sign": {"agree": 4, "disagree": 0}, "on_each_pair's_order": {"agree": 6, "disagree": 0}, "mean_difference": -25.2, "mean_absolute_difference_as_percent_of_the_mean_size": 8.6, "mean_absolute_difference_in_changes_between_members_as_percent_of_their_mean_size": 5.1}, "LDA against r²SCAN+rVV10": {"on_each_member's_sign": {"agree": 4, "disagree": 0}, "on_each_pair's_order": {"agree": 6, "disagree": 0}, "mean_difference": -11.8, "mean_absolute_difference_as_percent_of_the_mean_size": 4.4, "mean_absolute_difference_in_changes_between_members_as_percent_of_their_mean_size": 15.0}, "HSE06 against r²SCAN+rVV10": {"on_each_member's_sign": {"agree": 4, "disagree": 0}, "on_each_pair's_order": {"agree": 6, "disagree": 0}, "mean_difference": -2.0, "mean_absolute_difference_as_percent_of_the_mean_size": 0.7, "mean_absolute_difference_in_changes_between_members_as_percent_of_their_mean_size": 1.2}}}]}